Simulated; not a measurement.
{"step": "SiH4* → SiH3* + H*", "covered_by": "I*, 8 in the cell, or 6.5 a nm²", "face": "tetragonal MoSi₂(112)", "about": "Part of a network of reactions for the thermal atomic layer deposition of MoSi2 on itself. The slab was cut from the crystal at rev-vdW-DF2's lattice (a = 3.215, c = 7.867 Å), and is 8.3 Å thick, with its lowest 57% of atoms held and Si outermost. In rev-vdW-DF2 it had the lowest surface energy of 19 endings of 9 low-index faces that aren't polar, each in its smallest cell, at chemical potentials midway between those of the film's equilibria with its two neighbouring solids. In rev-vdW-DF2's tests of this slab with Cl, CO and an adatom, a finer k-mesh than the energies' moved an energy of adsorption by up to 0.02 eV (1.8%), a wider cell (where the site was the same) by 0.03 eV (2.3%), and more held layers by 0.09 eV (7.4%), where the percentages are of those energies' mean size. Its outer atoms shift off their symmetric places, in patterns that lie within 0.02 eV a cell of one another. The film is taken to be this form of the crystal, though it may grow in another, or be amorphous.", "method": "Plane-wave PAW DFT in our DFT code. rev-vdW-DF2 made the structures and vibrations, from starts that learned potentials proposed, and r²SCAN+rVV10, optB88-vdW and RPBE are single points on those structures. optB88-vdW is close kin to rev-vdW-DF2, so their agreement shows little. RPBE has no dispersion, so it binds large fragments too weakly, to the slab and to each other. A star marks what is adsorbed. Energies are electronic, with no zero-point energy unless they say so. PET-MAD ran with D3 dispersion. The slab is Mo24Si60, with its lowest 48 atoms held, in a cell of 1.24 nm² by 27.5 Å, with a dipole correction. Its k-mesh is 2×2 shifted for structures and 3×3 for energies, which are extrapolated from a Gaussian smearing of 0.2 eV. Each energy had a search for lower electronic states. rev-vdW-DF2's also tested for a magnet, and the other methods have spin only where it found one. In a bond or a structure the slab's atoms are marked (s) and the layer's (l), and z is from the slab's highest atom under the layer alone. Atoms count as bonded within 1.22 times the sum of their covalent radii plus 0.1 Å, and hollows of different stacking aren't told apart. Wavenumbers are with the slab held still, so by the reduced mass the stretch of a bond to one of its atoms is too low, by up to about half where that atom is much the lighter. The layer is held still too, so the stretch of a heavy atom's bond to one of its light atoms can be several times too low. The layer's copies are spectators, and whatever the equation names is added to them. Every structure has that same count, which stay whole on the slab but are arranged anew, and its energy is taken against the layer alone, as its own search arranged it, which needn't be the lowest way. What is added can squeeze the spectators into the rest of a small cell, which can cost more than on a wide face at this coverage. Only a metal atom that is added, bare or in a complex, may bond to spectators, and not if one of its ligands is their like. Any other bond to one counts as another species, and so as another step. Whether such a layer would form, or last at a process's temperature, isn't tested here. Each reactant and product is at its lowest found, in a cell of its own with the whole layer. But SiH4* was sought by landing the free molecule, so a lower form may lie behind a barrier. A path may pass through such a form, and the values still count from the given one.", "the_layer_alone_in_rev-vdW-DF2": {"copies_by_their_bonds": {"I to 1 Si": 6, "I to 1 Mo and 1 Si": 2}, "it_rebuilds_the_face": "It moves atoms of the slab by up to about 0.9 Å."}, "search": "The learned potential PET-MAD began 18 scans and 40 guesses with the bonds half made, tried tops in 96 further arrangements of the spectators, and refined the lowest. DFT tried 2 of its lowest paths, and a lower one may exist. Moves between sites, of the spectators too, are taken to be faster than the step.", "known_errors": ["Against 15 barriers of small molecules on Ru, Rh, Ir and NiAl, derived from measurements (three are those of functionals that match molecular beams, one of them RPBE), the mean absolute error was 0.41 eV (46% of the mean size) in rev-vdW-DF2, 0.50 (55%) in r²SCAN+rVV10, 0.35 (39%) in optB88-vdW and 0.16 (18%) in RPBE. On average rev-vdW-DF2 put the 7 from the gas 0.56 eV (77%) too low, the 5 splittings on the surface 0.29 eV (31%) too low and the 3 recombinations 0.28 eV (22%) too high. In rev-vdW-DF2, 29 differences between them of over 0.2 eV (0.87 on average) were 58% off, and 86% had the right sign. So rev-vdW-DF2 missed our pass mark (0.2 eV and 25%, with differences under 50% off and 85% right in sign). RPBE met it. Trends between faces are barely tested. No measured case had a halogen, a precursor or a large ligand, or was on Mo or a silicide.", "That check is of clean faces. Among spectators only two values were checked, water's binding among O on Ru and CO's barrier to burning among O on Rh (with 0.44 of a layer, against the measured 0.5), and the mean absolute error was 0.18 eV (20% of the mean size) in rev-vdW-DF2, 0.33 (37%) in r²SCAN+rVV10, 0.18 (21%) in optB88-vdW and 0.27 (30%) in RPBE. These are too few for a pass.", "A lower arrangement may exist. A fragment that is no step's reactant has seldom had such a start.", "Of 161 random states and tops on covered faces, a search twice as long from another seed found one lower by over 0.1 eV for 29 (18%), by 1.12 eV at most, and only a higher one for 25. It found one for 1 of the 2 that had none.", "In 14 random cases with no spin in the narrower cells, VASP's r²SCAN+rVV10 gave the saddles' heights over their two ends within 0.008 eV of this program's on average (1.0% of their mean size), and 0.04 eV at worst."], "outcome": "The top is a saddle that was converged on DFT's forces, with a negative curvature along its mode. DFT relaxations from its two sides gave the structures before and after it. Those could stop at 0.05 eV/Å, so either may be a shelf and no true minimum.", "top_above_the_reactants_eV": {"covered": {"rev-vdW-DF2": 1.2, "r²SCAN+rVV10": 1.18, "optB88-vdW": 1.39, "RPBE": 1.63, "range": "0.45 eV, 33% of their mean size (0.21 eV without RPBE)"}, "clean": {"rev-vdW-DF2": 0.46, "r²SCAN+rVV10": 0.39, "optB88-vdW": 0.55, "RPBE": 0.6}}, "top_above_the_free_molecule_eV": {"covered": {"rev-vdW-DF2": 0.91, "r²SCAN+rVV10": 0.91, "optB88-vdW": 1.02, "RPBE": 1.97, "range": "1.06 eV, 88% of their mean size (0.11 eV without RPBE)", "signs": "agree"}, "clean": {"rev-vdW-DF2": 0.23, "r²SCAN+rVV10": 0.16, "optB88-vdW": 0.28, "RPBE": 0.7}}, "top_above_the_products_eV": {"covered": {"rev-vdW-DF2": 0.91, "r²SCAN+rVV10": 1.06, "optB88-vdW": 0.82, "RPBE": 0.92, "range": "0.24 eV, 26% of their mean size (0.24 eV without RPBE)"}, "clean": {"rev-vdW-DF2": 1.54, "r²SCAN+rVV10": 1.64, "optB88-vdW": 1.62, "RPBE": 1.69}}, "reaction_energy_eV": {"covered": {"rev-vdW-DF2": 0.29, "r²SCAN+rVV10": 0.12, "optB88-vdW": 0.57, "RPBE": 0.71, "range": "0.59 eV, 140% of their mean size (0.45 eV without RPBE)", "signs": "agree"}, "clean": {"rev-vdW-DF2": -1.08, "r²SCAN+rVV10": -1.25, "optB88-vdW": -1.06, "RPBE": -1.09}}, "rise_of_the_top_from_the_clean_face_eV": {"rev-vdW-DF2": 0.67, "r²SCAN+rVV10": 0.74, "optB88-vdW": 0.74, "RPBE": 1.27, "range": "0.60 eV, 70% of their mean size (0.07 eV without RPBE)", "signs": "agree"}, "rates": {"about": "By transition-state theory, at kT/h over the highest in free energy of the top and the two sides, with no tunnelling, diffusion or count of equivalent paths. Where two fragments meet, a constant is per site, and is to be multiplied by both coverages. The adsorbate's atoms vibrate harmonically on a rigid slab, with imaginary modes and those under 50 cm⁻¹ raised to that, which understates the entropy of what is loosely bound. They leave out the layer's own vibrations and the entropy of its arrangements.", "°C": [200, 300, 400], "forward": {"rev-vdW-DF2_zero_point_change_to_the_top_eV": -0.02, "rev-vdW-DF2_prefactor_over_the_top_at_300_°C_per_s": "1.5e+11", "log10_rate_constant_per_s": {"rev-vdW-DF2": [-1.4, 0.7, 2.3], "r²SCAN+rVV10": [-1.3, 0.9, 2.4], "optB88-vdW": [-3.4, -0.9, 0.9], "RPBE": [-6.0, -3.1, -1.0], "range": [4.7, 4.0, 3.4], "range_without_RPBE": [2.1, 1.8, 1.5]}}, "backward": {"rev-vdW-DF2_zero_point_change_to_the_top_eV": -0.01, "rev-vdW-DF2_prefactor_over_the_top_at_300_°C_per_s": "1.1e+13", "log10_rate_constant_per_s": {"rev-vdW-DF2": [3.5, 5.2, 6.4], "r²SCAN+rVV10": [1.8, 3.9, 5.3], "optB88-vdW": [4.4, 6.0, 7.1], "RPBE": [3.3, 5.1, 6.3], "range": [2.6, 2.1, 1.8], "range_without_RPBE": [2.6, 2.1, 1.8]}}, "from_the_gas": {"about": "Of an ideal gas that is trapped at every collision, and then either leaves or takes this step, on 15 sites a nm². It assumes a free way to where the path begins, which may be a ready hole in the layer, so the real chance may be orders of magnitude lower.", "collisions_per_site_and_s_at_10_Pa": [14000.0, 13000.0, 12000.0], "log10_chance_per_collision_if_the_way_in_is_free": {"rev-vdW-DF2": [-13.6, -11.7, -10.4], "r²SCAN+rVV10": [-13.6, -11.7, -10.4], "optB88-vdW": [-14.7, -12.7, -11.2], "RPBE": [-24.9, -21.1, -18.4], "range": [11.3, 9.4, 8.0], "range_without_RPBE": [1.1, 1.0, 0.8]}}}, "in_rev-vdW-DF2": {"apart": {"SiH4*": "it lies clear of the slab", "H*": "H to 2 Si", "SiH3*": "Si to 1 Mo and 2 Si; H to 1 Si"}, "along_the_path": {"before": {"eV_against_the_top_on_the_structures_mesh": -1.13, "parting_Si1–H3_Å": 1.49, "bonded": "it lies clear of the slab"}, "top": {"eV_against_the_top_on_the_structures_mesh": 0.0, "parting_Si1–H3_Å": 1.65, "bonded": "Si to 1 Mo; H to 1 Mo"}, "after": {"eV_against_the_top_on_the_structures_mesh": -0.24, "parting_Si1–H3_Å": 2.16, "bonded": "Si to 1 Mo and 1 Si; H to 1 Si; H to 1 Mo and 1 Si"}}, "at_the_top": {"bonds_to_the_slab_Å": {"Si1–Mo(s)": [3.0], "H3–Mo(s)": [1.79]}, "own_bonds_Å": {"Si1–H2": 1.5, "Si1–H3": 1.65, "Si1–H4": 1.47, "Si1–H5": 1.49}, "bader_charge_e": -0.1, "bader_charges_e": {"Si1": 2.42, "H2": -0.66, "H3": -0.61, "H4": -0.62, "H5": -0.64}, "work_function_eV": {"the_layer_alone": 5.12, "with_it": 4.92}, "wavenumbers_cm-1": "132i 181 191 374 430 491 531 750 825 892 915 1704 2073 2182 2233", "to_the_nearest_spectators_Å": ["H4–I(l) 2.64", "H5–I(l) 2.96", "H2–I(l) 3.20"], "structure_Å": "Si1 0.00 0.00 1.57; H2 1.50 0.03 1.55; H3 -0.38 -0.30 0.00; H4 -0.64 1.02 2.43; H5 -0.40 -1.40 1.88; Mo(s) -0.78 1.02 -1.14; I(l) -2.22 3.12 2.61; I(l) -1.37 -4.13 1.28; I(l) 4.51 -0.58 2.44"}}, "notes": ["The two faces' tops are bound in unlike ways, so their difference includes a change of path.", "In RPBE the reactant lies above the free molecule at this structure, so barriers and rates from that state mean little there."], "notes_on_the_results": {"doubts": ["SiH4*, with the layer, moves an atom of the slab by about 1.15 Å, so it doesn't simply lie on the face as that was cut.", "H*, with the layer, moves an atom of the slab by about 1.25 Å, so it doesn't simply lie on the face as that was cut.", "SiH3*, with the layer, moves an atom of the slab by about 0.94 Å, so it doesn't simply lie on the face as that was cut.", "The top, with the layer, moves an atom of the slab by about 0.97 Å, so it doesn't simply lie on the face as that was cut."]}, "run_times": ["a search for a fragment's layers with the learned potential PET-MAD (102 atoms): 2,400 s on 16 vCPUs (AMD EPYC).", "anneals by molecular dynamics, and relaxations with a learned potential, and not DFT (92 atoms): 99 s on one shared H100.", "relaxations with a learned potential, and not DFT (92 atoms): 1 s on one shared H100.", "rev-vdW-DF2 relaxation of a slab in our DFT code, 5 runs (92 atoms): 79 to 107 s each on 16 vCPUs (AMD EPYC).", "rev-vdW-DF2 single point on a slab in our DFT code, with a search for lower electronic states, 4 runs (92 to 97 atoms): 23 to 343 s each on 16 vCPUs (AMD EPYC, Intel Xeon).", "a search for a fragment's poses with the learned potential PET-MAD (89 atoms): 135 s on 16 vCPUs (AMD EPYC).", "a search for a step's saddles with the learned potential PET-MAD, 2 runs (89 to 97 atoms): 824 to 2,211 s each on 16 vCPUs (AMD EPYC, Intel Xeon).", "a search for a fragment's poses among spectators with the learned potential PET-MAD (97 atoms): 526 s on 16 vCPUs (Intel Xeon).", "rev-vdW-DF2 search for a saddle and its ends in our DFT code, with the learned potential PET-MAD choosing the steps (97 atoms): 905 s on 16 vCPUs (AMD EPYC).", "r²SCAN+rVV10 single point on a slab in our DFT code, with a search for lower electronic states, 2 runs (92 to 97 atoms): 173 to 268 s each on 16 vCPUs (Intel Xeon).", "optB88-vdW single point on a slab in our DFT code, with a search for lower electronic states, 2 runs (92 to 97 atoms): 45 to 73 s each on 16 vCPUs (AMD EPYC, Intel Xeon).", "RPBE single point on a slab in our DFT code, with a search for lower electronic states, 2 runs (92 to 97 atoms): 29 to 49 s each on 16 vCPUs (AMD EPYC).", "rev-vdW-DF2 force constants of an adsorbate by finite differences in our DFT code (97 atoms): 898 s on 16 vCPUs (Intel Xeon)."]}